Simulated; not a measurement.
{"step": "HCl* → Cl* + H*", "covered_by": "Cl*, 16 in the cell, or 11.4 a nm²", "face": "Al₃Ti(110)", "about": "Part of a network of reactions for the thermal atomic layer deposition of Al3Ti on itself. The slab was cut from the crystal at rev-vdW-DF2's lattice (a = 3.833, c = 8.610 Å), and is 8.1 Å thick, with its lowest 57% of atoms held and Al outermost. In rev-vdW-DF2 it had the lowest surface energy of 23 endings of 9 low-index faces that aren't polar, each in its smallest cell, at chemical potentials midway between those of the film's equilibria with its two neighbouring solids. In rev-vdW-DF2's tests of this slab with Cl, CO and an adatom, a finer k-mesh than the energies' moved an energy of adsorption by up to 0.03 eV (1.9%), a wider cell (where the site was the same) by 0.007 eV (0.5%), and more held layers by 0.07 eV (4.5%), where the percentages are of those energies' mean size.", "method": "Plane-wave PAW DFT in our DFT code. rev-vdW-DF2 made the structures and vibrations, from starts that learned potentials proposed, and r²SCAN+rVV10, optB88-vdW and RPBE are single points on those structures. optB88-vdW is close kin to rev-vdW-DF2, so their agreement shows little. RPBE has no dispersion, so it binds large fragments too weakly, to the slab and to each other. A star marks what is adsorbed. Energies are electronic, with no zero-point energy unless they say so. PET-MAD ran with D3 dispersion. The slab is Al66Ti18, with its lowest 48 atoms held, in a cell of 1.40 nm² by 27.5 Å, with a dipole correction. Its k-mesh is 2×2 shifted for structures and 3×3 shifted for energies, which are extrapolated from a Gaussian smearing of 0.2 eV. Each energy had a search for lower electronic states. rev-vdW-DF2's also tested for a magnet, and the other methods have spin only where it found one. In a bond or a structure the slab's atoms are marked (s) and the layer's (l), and z is from the slab's highest atom under the layer alone. Atoms count as bonded within 1.22 times the sum of their covalent radii plus 0.1 Å, and hollows of different stacking aren't told apart. Wavenumbers are with the slab held still, so by the reduced mass the stretch of a bond to one of its atoms is too low, by up to about half where that atom is much the lighter. The layer is held still too, so the stretch of a heavy atom's bond to one of its light atoms can be several times too low. The layer's copies are spectators, and whatever the equation names is added to them. Every structure has that same count, which stay whole on the slab but are arranged anew, and its energy is taken against the layer alone, as its own search arranged it, which needn't be the lowest way. What is added can squeeze the spectators into the rest of a small cell, which can cost more than on a wide face at this coverage. Only a metal atom that is added, bare or in a complex, may bond to spectators, and not if one of its ligands is their like. Any other bond to one counts as another species, and so as another step. Whether such a layer would form, or last at a process's temperature, isn't tested here. Each reactant and product is at its lowest found, in a cell of its own with the whole layer.", "the_layer_alone_in_rev-vdW-DF2": {"copies_by_their_bonds": {"Cl to 2 Al": 8, "Cl to 1 Al": 3, "Cl to 2 Al and 1 Ti": 3, "Cl to 3 Al and 1 Ti": 2}, "it_rebuilds_the_face": "It moves atoms of the slab by up to about 1.7 Å."}, "search": "The learned potential PET-MAD began 18 scans and 40 guesses with the bonds half made, tried tops in 96 further arrangements of the spectators, and refined the lowest. Another search began from a low pose of HCl* that DFT had relaxed. DFT tried only the lowest few paths, and a lower one may exist. Moves between sites, of the spectators too, are taken to be faster than the step.", "known_errors": ["Against 15 barriers of small molecules on Ru, Rh, Ir and NiAl, derived from measurements (three are those of functionals that match molecular beams, one of them RPBE), the mean absolute error was 0.41 eV (46% of the mean size) in rev-vdW-DF2, 0.50 (55%) in r²SCAN+rVV10, 0.35 (39%) in optB88-vdW and 0.16 (18%) in RPBE. On average rev-vdW-DF2 put the 7 from the gas 0.56 eV (77%) too low, the 5 splittings on the surface 0.29 eV (31%) too low and the 3 recombinations 0.28 eV (22%) too high. In rev-vdW-DF2, 29 differences between them of over 0.2 eV (0.87 on average) were 58% off, and 86% had the right sign. So rev-vdW-DF2 missed our pass mark (0.2 eV and 25%, with differences under 50% off and 85% right in sign). RPBE met it. Trends between faces are barely tested. No measured case had a halogen, a precursor or a large ligand, or was on Mo or a silicide.", "That check is of clean faces. Among spectators only two values were checked, water's binding among O on Ru and CO's barrier to burning among O on Rh (with 0.44 of a layer, against the measured 0.5), and the mean absolute error was 0.18 eV (20% of the mean size) in rev-vdW-DF2, 0.33 (37%) in r²SCAN+rVV10, 0.18 (21%) in optB88-vdW and 0.27 (30%) in RPBE. These are too few for a pass.", "A lower arrangement may exist. A fragment that is no step's reactant has seldom had such a start.", "Of 161 random states and tops on covered faces, a search twice as long from another seed found one lower by over 0.1 eV for 29 (18%), by 1.12 eV at most, and only a higher one for 25. It found one for 1 of the 2 that had none.", "In 14 random cases with no spin in the narrower cells, VASP's r²SCAN+rVV10 gave the saddles' heights over their two ends within 0.008 eV of this program's on average (1.0% of their mean size), and 0.04 eV at worst."], "outcome": "The top is a saddle that was converged on DFT's forces, with a negative curvature along its mode. DFT relaxations from its two sides gave the structures before and after it. Those could stop at 0.05 eV/Å, so either may be a shelf and no true minimum.", "top_above_the_reactants_eV": {"covered": {"r²SCAN+rVV10": 0.6, "optB88-vdW": 0.57, "RPBE": 1.03}, "clean": {"rev-vdW-DF2": 0.16, "r²SCAN+rVV10": 0.19, "optB88-vdW": 0.19, "RPBE": 0.32}}, "top_above_the_free_molecule_eV": {"covered": {"r²SCAN+rVV10": 0.32, "optB88-vdW": 0.25, "RPBE": 1.07, "signs": "agree"}, "clean": {"rev-vdW-DF2": -0.09, "r²SCAN+rVV10": -0.05, "optB88-vdW": -0.09, "RPBE": 0.28}}, "top_above_the_products_eV": {"covered": {"rev-vdW-DF2": 1.23, "r²SCAN+rVV10": 1.45, "optB88-vdW": 1.33, "RPBE": 1.21, "range": "0.24 eV, 18% of their mean size (0.22 eV without RPBE)"}, "clean": {"rev-vdW-DF2": 1.48, "r²SCAN+rVV10": 1.61, "optB88-vdW": 1.55, "RPBE": 1.4}}, "reaction_energy_eV": {"covered": {"rev-vdW-DF2": -0.73, "r²SCAN+rVV10": -0.85, "optB88-vdW": -0.77, "RPBE": -0.17, "range": "0.68 eV, 108% of their mean size (0.12 eV without RPBE)", "signs": "agree"}, "clean": {"rev-vdW-DF2": -1.32, "r²SCAN+rVV10": -1.41, "optB88-vdW": -1.36, "RPBE": -1.08}}, "rise_of_the_top_from_the_clean_face_eV": {"r²SCAN+rVV10": 0.37, "optB88-vdW": 0.34, "RPBE": 0.79, "signs": "agree"}, "rates": {"about": "By transition-state theory, at kT/h over the highest in free energy of the top and the two sides, with no tunnelling, diffusion or count of equivalent paths. Where two fragments meet, a constant is per site, and is to be multiplied by both coverages. The adsorbate's atoms vibrate harmonically on a rigid slab, with imaginary modes and those under 50 cm⁻¹ raised to that, which understates the entropy of what is loosely bound. They leave out the layer's own vibrations and the entropy of its arrangements.", "°C": [200, 300, 400], "forward": {"rev-vdW-DF2_zero_point_change_to_the_top_eV": -0.08, "rev-vdW-DF2_prefactor_over_the_top_at_300_°C_per_s": "1.6e+11", "log10_rate_constant_per_s": {"rev-vdW-DF2": [6.7, 7.5, 8.0], "r²SCAN+rVV10": [5.7, 6.7, 7.3], "optB88-vdW": [6.0, 6.9, 7.5], "RPBE": [1.1, 2.8, 4.1], "range": [5.6, 4.7, 3.9], "range_without_RPBE": [1.0, 0.8, 0.7]}}, "backward": {"rev-vdW-DF2_zero_point_change_to_the_top_eV": -0.1, "rev-vdW-DF2_prefactor_over_the_top_at_300_°C_per_s": "1.0e+13", "log10_rate_constant_per_s": {"rev-vdW-DF2": [0.9, 3.1, 4.6], "r²SCAN+rVV10": [-1.5, 1.1, 3.0], "optB88-vdW": [-0.2, 2.2, 3.8], "RPBE": [1.1, 3.3, 4.8], "range": [2.6, 2.2, 1.8], "range_without_RPBE": [2.4, 2.0, 1.6]}}, "from_the_gas": {"about": "Of an ideal gas that is trapped at every collision, and then either leaves or takes this step, on 15 sites a nm². It assumes a free way to where the path begins, which may be a ready hole in the layer, so the real chance may be orders of magnitude lower.", "collisions_per_site_and_s_at_10_Pa": [13000.0, 12000.0, 11000.0], "log10_chance_per_collision_if_the_way_in_is_free": {"rev-vdW-DF2": [-5.1, -4.7, -4.4], "r²SCAN+rVV10": [-6.0, -5.4, -5.0], "optB88-vdW": [-5.3, -4.8, -4.5], "RPBE": [-14.0, -12.0, -10.6], "range": [8.9, 7.3, 6.2], "range_without_RPBE": [0.9, 0.7, 0.6]}}}, "in_rev-vdW-DF2": {"apart": {"HCl*": "it lies clear of the slab", "Cl*": "Cl to 2 Al", "H*": "H to 2 Al and 1 Ti"}, "along_the_path": {"before": {"eV_against_the_top_on_the_structures_mesh": -0.47, "parting_Cl1–H2_Å": 1.32, "bonded": "it lies clear of the slab"}, "top": {"eV_against_the_top_on_the_structures_mesh": 0.0, "parting_Cl1–H2_Å": 1.49, "bonded": "Cl to 1 Al"}, "after": {"eV_against_the_top_on_the_structures_mesh": -1.25, "parting_Cl1–H2_Å": 2.7, "bonded": "Cl to 2 Al; H to 2 Al and 1 Ti"}}, "at_the_top": {"bonds_to_the_slab_Å": {"Cl1–Al(s)": [2.77]}, "own_bonds_Å": {"Cl1–H2": 1.49}, "bader_charge_e": -0.41, "bader_charges_e": {"Cl1": -0.45, "H2": 0.04}, "work_function_eV": {"the_layer_alone": 5.19, "with_it": 5.25}, "wavenumbers_cm-1": "297i 147 164 458 666 759", "to_the_nearest_spectators_Å": ["Cl1–Cl(l) 3.07", "Cl1–Cl(l) 3.14", "Cl1–Cl(l) 3.26"], "structure_Å": "Cl1 0.00 0.00 1.00; H2 -0.31 -0.73 -0.26; Al(s) -1.04 2.32 -0.08; Cl(l) -2.78 0.61 -0.14; Cl(l) 2.50 1.90 1.02; Cl(l) -1.37 2.79 1.98"}}, "doubts": ["Some of these results are doubtful; see the notes after them."], "notes_on_the_results": {"doubts": ["HCl*, with the layer, moves an atom of the slab by about 2.25 Å, so it doesn't simply lie on the face as that was cut.", "In rev-vdW-DF2 3 of 4 starts of HCl* didn't stay as they were. The lowest of those moved an atom of the surface by 2.6 Å, 1.30 eV below the given state, which may be short-lived.", "Cl*, with the layer, moves an atom of the slab by about 2.17 Å, so it doesn't simply lie on the face as that was cut.", "In rev-vdW-DF2 1 of 4 starts of Cl* didn't stay as they were. The lowest of those moved an atom of the surface by 2.4 Å, 0.10 eV above the given state.", "H*, with the layer, moves an atom of the slab by about 2.02 Å, so it doesn't simply lie on the face as that was cut.", "In rev-vdW-DF2 1 of 5 starts of H* didn't stay as they were. The lowest of those moved an atom of the surface by 2.5 Å, 0.20 eV below the given state, which may be short-lived.", "The top, with the layer, moves an atom of the slab by about 2.09 Å, so it doesn't simply lie on the face as that was cut."]}, "run_times": ["a search for a fragment's layers with the learned potential PET-MAD (108 atoms): 3,457 s on 16 vCPUs (AMD EPYC).", "anneals by molecular dynamics, and relaxations with a learned potential, and not DFT (100 atoms): 93 s on one shared H100.", "relaxations with a learned potential, and not DFT (100 atoms): 4 s on one shared H100.", "rev-vdW-DF2 relaxation of a slab in our DFT code, 5 runs (100 atoms): 70 to 140 s each on 16 vCPUs (AMD EPYC).", "rev-vdW-DF2 single point on a slab in our DFT code, with a search for lower electronic states, 6 runs (100 to 102 atoms): 23 to 608 s each on 16 vCPUs (AMD EPYC, Intel Xeon).", "a search for a fragment's poses with the learned potential PET-MAD (86 atoms): 90 s on 16 vCPUs (AMD EPYC).", "a search for a step's saddles with the learned potential PET-MAD, 3 runs (86 to 102 atoms): 1,080 to 1,782 s each on 16 vCPUs (AMD EPYC, Intel Xeon).", "a search for a fragment's poses among spectators with the learned potential PET-MAD (102 atoms): 893 s on 16 vCPUs (AMD EPYC).", "rev-vdW-DF2 search for a saddle and its ends in our DFT code, with the learned potential PET-MAD choosing the steps, 2 runs (102 atoms): 927 to 994 s each on 16 vCPUs (AMD EPYC, Intel Xeon).", "r²SCAN+rVV10 single point on a slab in our DFT code, with a search for lower electronic states, 3 runs (100 to 102 atoms): 196 to 456 s each on 16 vCPUs (Intel Xeon).", "optB88-vdW single point on a slab in our DFT code, with a search for lower electronic states, 3 runs (100 to 102 atoms): 42 to 50 s each on 16 vCPUs (AMD EPYC).", "RPBE single point on a slab in our DFT code, with a search for lower electronic states, 3 runs (100 to 102 atoms): 33 to 61 s each on 16 vCPUs (AMD EPYC, Intel Xeon).", "rev-vdW-DF2 force constants of an adsorbate by finite differences in our DFT code (102 atoms): 220 s on 16 vCPUs (AMD EPYC)."]}